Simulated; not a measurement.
{"formula": "K3InF7", "space_group": "Cm", "property": "magnetic ground state among collinear orders", "method": {"name": "r²SCAN", "program": "dft", "known_error": "On insulators without a U in our tests, it told rightly whether a magnet has a net moment or is an antiferromagnet in 124 of 135, missed measured ordered moments by 0.4 μB on average, and gave an order to 9 of 22 that really have none. Its competing phases and elements may have used any of our builds. Put on one zero, their energies agreed within 0.13 meV per atom in nine of ten, but about one magnetic run in fifty ended in another state."}, "notes": ["The moments are spins alone, and a site's is that within a sphere whose radius is about 0.4 of its atom's shortest bond.", "A label such as F4 counts that element's sites, in the structure's order.", "Where the moments lie on non-metals, the gap in r²SCAN can be far narrower than a hybrid functional's."], "caution": "Some of these results are doubtful; see the notes after them.", "values": {"magnetic_order": "ferromagnetic", "kind_of_order_is_decided_in_this_method": false, "net_moment_μB_per_formula_unit": 1.0, "magnetisation_T": 0.062, "site_moments_μB": {"F4": 0.47}}, "structure": {"cell": {"a": 8.8, "b": 9.347, "c": 6.006, "beta": 130.46}, "sites": [["K", "2a", 0, 0, 0], ["K", "4b", 0.0456, 0.2649, 0.5396], ["In", "2a", 0.4771, 0, 0.9809], ["F", "2a", 0.1917, 0, 0.5642], ["F", "2a", 0.3613, 0, 0.1882], ["F", "2a", 0.6488, 0, 0.8612], ["F", "4b", 0.2561, 0.3971, 0.4189], ["F", "4b", 0.4447, 0.2226, 0.9347]], "relaxed_in": "r²SCAN", "starting_structure": "a calculated one from the Alexandria database"}, "ground_state": {"method": "r²SCAN", "program": "dft", "energy_above_hull_meV_per_atom": 38}, "notes_on_the_results": {"notes": ["The lowest orders that were compared lie within 1 meV per magnetic atom of each other, so in this method the crystal would order only below about 10 K, if at all, unless other pairs of spins couple more strongly.", "The crystal's relaxation moved far from the starting structure.", "The magnetic order is undecided, since the lowest states are too close to rank with confidence. One of them has opposed spins and no net moment, and the values are for another.", "This is the lowest state found from 16 collinear starts. With the full k-points, and relaxed only where that promised a gain, the best other state, in which the share of F4–F4 pairs that are opposed is all at 5.19 Å, none at 5.36 Å and all at 6.01 Å, lies within 0.1 meV per magnetic atom of it. The gap depends on the order: in r²SCAN and on the same k-points, another state, with opposed spins and no net moment, has a gap that is 0.07 eV wider. The atoms that count as magnetic here are 2/7 of the F."]}}